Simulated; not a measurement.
{"formula": "La2Ni5Ga3", "space_group": "Ibam", "property": "Bader charges", "method": {"name": "r²SCAN, with Bader's analysis of the density", "program": "our DFT code", "known_error": "In our tests on over 100 crystals, our DFT code's and VASP's mean charges of an element differed by 0.01 e in the median, and by about 0.3 e at most, in perchlorates, where our DFT code's match a calculation with all the electrons."}, "notes": ["Sites are numbered by element in the order of the structure's list, and are given only where an element's atoms differ by 0.05 e or more.", "A Bader charge is not an oxidation state: in a salt it's usually smaller, and in an alloy it also counts how the atoms share the space.", "Our own script averages the atoms' charges, and gives any maximum of the density on a bond between two like atoms of a non-metal or metalloid to those atoms.", "Electrons between the atoms, as in an electride, count as an atom's unless the density has a maximum there."], "values": {"mean_charges_e": {"La": 1.49, "Ni": -0.54, "Ga": -0.09}, "charges_of_unlike_sites_e": {"Ni1": -0.55, "Ni2": -0.43, "Ni3": -0.64, "Ga1": 0.01, "Ga2": -0.14}, "mean_basin_volumes_Å3": {"La": 20.8, "Ni": 15.6, "Ga": 15.9}}, "structure": {"cell": {"a": 9.838, "b": 11.731, "c": 5.795}, "sites": [["La", "8j", 0.238, 0.1265, 0], ["Ni", "4a", 0, 0, 0.25], ["Ni", "8g", 0, 0.2787, 0.25], ["Ni", "8j", 0.1499, 0.3844, 0], ["Ga", "4b", 0.5, 0, 0.25], ["Ga", "8j", 0.1021, 0.863, 0]], "relaxed_in": "r²SCAN", "starting_structure": "a calculated one from the Alexandria database"}, "ground_state": {"method": "r²SCAN", "program": "our DFT code", "energy_above_hull_meV_per_atom": 60, "magnetic_order": "none"}, "run_times": {"this_property": ["Our DFT code, r²SCAN single point with Bader charges (20 atoms, 288 k-points): 78 s on 16 vCPUs (Intel Xeon)."]}}